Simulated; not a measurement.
{"formula": "Cs2PtI6", "space_group": "Fm-3m", "property": "dielectric response", "method": {"name": "r²SCAN perturbation theory for the field, and r²SCAN+rVV10 finite displacements for the vibrations, at 0 K", "program": "dft", "known_error": "In our tests against measurements, in r²SCAN, electronic permittivities over 5, in transition metals' compounds, were typically 16% too high (12 crystals), and static ones under 20 in those compounds were 13% off (10, mostly measured at room temperature)."}, "notes": ["In our tests on crystals that have gaps under 1.5 eV and no Pb or Bi, the electronic permittivity was up to 40% off.", "The indices and the reflectance, at normal incidence, hold well below the gap and above the vibrations, and the polarisability is by Clausius and Mossotti's relation.", "Tensors have x along a and y in the plane of a and b, and a Born tensor is that of the atom at its site's listed position, with a row for each direction of the field.", "The listed frequencies are harmonic, at Γ and transverse, with each degenerate set given once. Stability away from Γ wasn't calculated.", "The values leave out spin–orbit coupling."], "caution": "Some of these results are doubtful; see the notes after them.", "values": {"static_permittivity": 7.4, "electronic_permittivity": 5.22, "ionic_permittivity": 2.18, "refractive_index": 2.28, "principal_refractive_indices": [2.284, 2.284, 2.284], "birefringence": 0.0, "reflectance_below_the_gap": 0.153, "electronic_polarisability_Å3_per_formula_unit": 50.7, "static_permittivity_tensor": [[7.4, 0, 0], [0, 7.4, 0], [0, 0, 7.4]], "electronic_permittivity_tensor": [[5.22, 0, 0], [0, 5.22, 0], [0, 0, 5.22]], "born_charges_e": [{"site": "Cs", "mean": 1.32}, {"site": "Pt", "mean": 0.58}, {"site": "I", "mean": -0.54, "tensor": [[-1.61, 0, 0], [0, 0, 0], [0, 0, 0]]}], "infrared_active_frequencies_cm-1": [53, 92, 177], "permittivity_that_each_adds": [2.03, 0.05, 0.1], "other_optical_frequencies_cm-1": [29, 44, 66, 85, 128, 151], "highest_polar_longitudinal_frequency_cm-1": 179}, "structure": {"cell": {"a": 11.329}, "sites": [["Cs", "8c", 0.25, 0.25, 0.25], ["Pt", "4a", 0, 0, 0], ["I", "24e", 0.2378, 0, 0]], "relaxed_in": "r²SCAN+rVV10", "starting_structure": "a measured one from the Crystallography Open Database"}, "measured": ["The measured highest infrared-active phonon that isn't an LO mode is 180 cm⁻¹, by far-infrared spectroscopy, on a powder (Raj et al., Dalton Transactions, 2025).", "A measured frequency includes anharmonicity, which a harmonic one leaves out, and a mode that the measurement doesn't see can lie higher."], "ground_state": {"method": "r²SCAN+rVV10", "program": "dft", "energy_above_hull_meV_per_atom": 0, "magnetic_order": "none"}, "notes_on_the_results": {"notes": ["The least direct gap is only 0.60 eV in r²SCAN+rVV10, whose gaps are usually too narrow, so the electronic permittivity and the figures that grow with it may be too large. In our tests r²SCAN's ε∞ was 7% above measurement in GaAs, but 29% in Cu₂O, whose band edge has d states.", "Of the 2.18 that the ions add to the mean permittivity, 2.03 comes from the vibration at 53 cm⁻¹ (kinetic energy 72% Cs and 18% I). The polar vibrations' mean frequency, weighted by what each adds and taken over inverse squares, is 54 cm⁻¹.", "The lowest optical vibration's kinetic energy is 100% I, and the highest one's 65% Pt and 35% I.", "The structure's symmetry forbids piezoelectricity.", "The remaining notes are on the crystal's structure and ground state.", "Learned potentials relaxed some other structures of this formula and put them higher, and DFT didn't calculate them, so one may still be lower.", "In our tests on compounds of Rh, Ir, Pd, Pt or Au with oxygen or a halogen, so narrow a gap in r²SCAN+rVV10 was typically 45 to 65% narrower than HSE06's, which may itself be too wide."]}, "run_times": {"this_property": ["r²SCAN+rVV10 finite-difference Γ-point phonons with their ground state (9 atoms, 5×5×5 k-mesh): 35 s on 16 vCPUs (AMD EPYC).", "r²SCAN DFPT permittivity and Born charges with their ground state (9 atoms, 5×5×5 k-mesh, further k-points of its own for the field's response): 26 s on 16 vCPUs (AMD EPYC).", "Together these used 16 vCPU-minutes."]}}